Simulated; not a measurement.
{"formula": "C5H4MgN2O5", "space_group": "P2_1", "property": "dielectric response", "method": {"name": "r²SCAN perturbation theory for the field, and r²SCAN+rVV10 finite displacements for the vibrations, at 0 K", "program": "dft"}, "notes": ["Harmonic stretches of bonds to H lie several per cent above the real ones.", "Any group that turns in the real crystal, and would add to the static permittivity, is held here in one orientation.", "The indices and the reflectance, at normal incidence, hold well below the gap and above the vibrations, and the polarisability is by Clausius and Mossotti's relation. A single permittivity is a mean over directions, and the single index and the reflectance follow from the mean electronic permittivity. The principal indices are listed lowest first, and the birefringence is their spread.", "Tensors have x along a and y in the plane of a and b, and a Born tensor is that of the atom at its site's listed position, with a row for each direction of the field. An element's sites are numbered in the structure's order.", "The listed frequencies are harmonic, at Γ and transverse, with each degenerate set given once. Stability away from Γ wasn't calculated.", "The static permittivity is for a cell that keeps its shape, so it leaves out any part from a piezoelectric strain.", "The remaining notes are on the crystal's structure and ground state.", "The gap in r²SCAN+rVV10 is typically 20 to 30% too narrow, by our tests."], "values": {"static_permittivity": 4.29, "electronic_permittivity": 2.71, "ionic_permittivity": 1.58, "refractive_index": 1.64, "principal_refractive_indices": [1.5, 1.663, 1.76], "birefringence": 0.26, "reflectance_below_the_gap": 0.059, "electronic_polarisability_Å3_per_formula_unit": 14.3, "static_permittivity_tensor": [[4.51, 0, -0.3], [0, 3.82, 0], [-0.3, 0, 4.53]], "electronic_permittivity_tensor": [[3.07, 0, -0.09], [0, 2.25, 0], [-0.09, 0, 2.79]], "born_charges_e": [{"site": "Mg", "mean": 2.25, "tensor": [[2.12, 0.09, -0.25], [0.15, 2.26, -0.1], [-0.04, 0.3, 2.39]]}, {"site": "C1", "mean": 1.9, "tensor": [[2.92, 0.06, 0.27], [-0.21, 1.04, 1.08], [-0.18, 0.96, 1.75]]}, {"site": "C2", "mean": 2.05, "tensor": [[2.35, -0.9, -0.7], [-0.96, 1.16, -0.56], [-0.57, -0.32, 2.65]]}, {"site": "C3", "mean": -0.14, "tensor": [[-0.91, -0.02, -0.17], [-0.09, 0.04, -0.13], [0.11, -0.02, 0.46]]}, {"site": "C4", "mean": -0.04, "tensor": [[0.66, -0.01, 0.29], [0.11, -0.06, 0.33], [0.02, 0.34, -0.73]]}, {"site": "C5", "mean": 0.18, "tensor": [[0.3, 0.11, -0.15], [0.05, 0.09, -0.06], [-0.05, 0.04, 0.15]]}, {"site": "O1", "mean": -1.36, "tensor": [[-1.61, -0.68, -0.18], [-0.73, -1.19, -0.37], [-0.24, -0.25, -1.27]]}, {"site": "O2", "mean": -1.34, "tensor": [[-1.52, 0.27, 0.44], [0.34, -1.07, -0.68], [0.39, -0.57, -1.43]]}, {"site": "O3", "mean": -1.65, "tensor": [[-2.11, 0.27, 0.98], [0.19, -1.09, -0.11], [0.96, -0.31, -1.74]]}, {"site": "O4", "mean": -1.56, "tensor": [[-1.9, -0.18, -0.55], [-0.15, -1.28, -0.48], [-0.43, -0.27, -1.5]]}, {"site": "O5", "mean": -1.15, "tensor": [[-1.14, -0.2, -0.12], [-0.16, -1.1, 0.08], [0.06, 0.25, -1.21]]}, {"site": "N1", "mean": -0.69, "tensor": [[-0.61, -0.22, 0.37], [-0.03, -0.49, 0.23], [-0.09, 0.13, -0.97]]}, {"site": "N2", "mean": -0.57, "tensor": [[-1.37, -0.04, 0.09], [-0.2, -0.17, -0.01], [0.35, -0.17, -0.17]]}, {"site": "H1", "mean": 0.18, "tensor": [[0.18, 0.03, -0.03], [0.01, 0.21, -0.03], [0, -0.07, 0.15]]}, {"site": "H2", "mean": 0.68, "tensor": [[0.88, 0.49, -0.19], [0.37, 0.64, -0.06], [-0.34, -0.12, 0.52]]}, {"site": "H3", "mean": 0.59, "tensor": [[0.46, -0.23, 0.18], [-0.1, 0.66, -0.22], [0.15, -0.44, 0.66]]}, {"site": "H4", "mean": 0.65, "tensor": [[1.3, -0.1, -0.27], [-0.02, 0.36, -0.02], [-0.1, -0.08, 0.29]]}], "infrared_active_frequencies_cm-1": [76, 79, 114, 117, 130, 132, 142, 153, 156, 169, 194, 195, 198, 207, 213, 221, 224, 233, 240, 241, 250, 268, 278, 290, 292, 300, 335, 342, 359, 362, 373, 418, 425, 447, 461, 466, 466, 537, 542, 563, 592, 594, 598, 661, 668, 677, 685, 696, 723, 731, 753, 798, 799, 819, 822, 831, 836, 858, 862, 870, 875, 915, 916, 985, 985, 1101, 1102, 1177, 1181, 1236, 1238, 1267, 1268, 1352, 1353, 1399, 1400, 1409, 1411, 1463, 1463, 1523, 1524, 1564, 1576, 1602, 1607, 1611, 1639, 1665, 1684, 3262, 3262, 3283, 3284, 3413, 3424, 3524, 3532], "permittivity_that_each_adds": [0.0, 0.01, 0.01, 0.08, 0.01, 0.02, 0.03, 0.01, 0.01, 0.01, 0.02, 0.06, 0.0, 0.02, 0.02, 0.02, 0.01, 0.03, 0.0, 0.0, 0.07, 0.0, 0.01, 0.03, 0.09, 0.02, 0.07, 0.01, 0.04, 0.14, 0.09, 0.01, 0.01, 0.03, 0.0, 0.04, 0.0, 0.02, 0.0, 0.03, 0.0, 0.0, 0.02, 0.0, 0.02, 0.01, 0.02, 0.0, 0.06, 0.0, 0.01, 0.01, 0.01, 0.02, 0.0, 0.0, 0.0, 0.0, 0.01, 0.01, 0.0, 0.0, 0.01, 0.0, 0.0, 0.01, 0.0, 0.0, 0.0, 0.0, 0.0, 0.0, 0.01, 0.0, 0.0, 0.06, 0.0, 0.02, 0.0, 0.01, 0.0, 0.0, 0.02, 0.01, 0.02, 0.01, 0.01, 0.0, 0.03, 0.0, 0.0, 0.0, 0.0, 0.02, 0.0, 0.0, 0.01, 0.0, 0.01], "other_optical_frequencies_cm-1": [], "highest_polar_longitudinal_frequency_cm-1": 3543}, "structure": {"cell": {"a": 7.001, "b": 7.41, "c": 7.285, "beta": 118.68}, "sites": [["Mg", "2a", 0.21, 0.0005, 0.3425], ["C", "2a", 0.0596, 0.6748, 0.058], ["C", "2a", 0.1274, 0.2858, 0.6001], ["C", "2a", 0.1581, 0.1817, 0.9588], ["C", "2a", 0.2343, 0.2272, 0.8213], ["C", "2a", 0.5046, 0.1403, 0.1237], ["O", "2a", 0.0423, 0.8784, 0.4714], ["O", "2a", 0.0755, 0.5901, 0.9172], ["O", "2a", 0.2218, 0.2389, 0.4959], ["O", "2a", 0.2211, 0.7524, 0.2102], ["O", "2a", 0.4805, 0.4618, 0.4262], ["N", "2a", 0.3282, 0.1251, 0.1444], ["N", "2a", 0.454, 0.1976, 0.9305], ["H", "2a", 0.3299, 0.6165, 0.7572], ["H", "2a", 0.3782, 0.3796, 0.4396], ["H", "2a", 0.3976, 0.5701, 0.3582], ["H", "2a", 0.4363, 0.7191, 0.1228]], "relaxed_in": "r²SCAN+rVV10", "starting_structure": "a measured one from the Crystallography Open Database"}, "ground_state": {"method": "r²SCAN+rVV10", "program": "dft", "energy_above_hull_meV_per_atom": 123, "magnetic_order": "none"}, "notes_on_the_results": {"notes": ["Light that passes straight through the layers has indices of 1.500 and 1.711, which differ by 0.210.", "For a field straight across the layers the static permittivity is 4.27. Of the 1.58 that the ions add to the mean permittivity, 0.14 comes from the vibration at 362 cm⁻¹ (kinetic energy 60% O and 33% Mg). The polar vibrations' mean frequency, weighted by what each adds and taken over inverse squares, is 269 cm⁻¹. That leaves out those under 117 cm⁻¹, which together add only 0.02.", "The lowest optical vibration's kinetic energy is 53% O, 29% C and 14% N, and the highest one's 94% H."], "on_the_method": {"known_error": "In our tests against measurements, in r²SCAN, electronic permittivities of main-group and closed-shell compounds were typically 4% too high (65 crystals), and static ones under 20 were 4% off (85, mostly measured at room temperature), but no tested crystal was molecular or hydrogen-bonded."}}, "run_times": {"this_property": ["r²SCAN+rVV10 finite-difference Γ-point phonons with their ground state (34 atoms, 32 k-points): 14 min on 16 vCPUs (Intel Xeon).", "r²SCAN DFPT permittivity and Born charges with their ground state (34 atoms, 32 k-points, further k-points of its own for the field's response): 17 s on 16 vCPUs (AMD EPYC).", "Together these used 3.7 vCPU-hours."]}}